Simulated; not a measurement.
{"formula": "AlGeSe", "space_group": "R-3m", "property": "Bader charges", "method": {"name": "r²SCAN+rVV10, with Bader's analysis of the density", "program": "our DFT code", "known_error": "In our tests on over 100 crystals, our DFT code's and VASP's mean charges of an element differed by 0.01 e in the median, and by about 0.3 e at most, in perchlorates, where our DFT code's match a calculation with all the electrons."}, "notes": ["A Bader charge is not an oxidation state: in a salt it's usually smaller, and in an alloy it also counts how the atoms share the space.", "Our own script averages the atoms' charges, and gives any maximum of the density on a bond between two like atoms of a non-metal or metalloid to those atoms."], "caution": "The crystal's structure or ground state is in some doubt; see the notes after the results.", "structure": {"cell": {"a": 3.859, "c": 33.795}, "sites": [["Al", "6c", 0, 0, 0.2522], ["Ge", "6c", 0, 0, 0.18], ["Se", "6c", 0, 0, 0.3827]], "relaxed_in": "r²SCAN+rVV10", "starting_structure": "a calculated one, made by putting other elements into a structure from the Materials Project or the Crystallography Open Database and relaxing it with the learned potential PET-OMat"}, "values": {"mean_charges_e": {"Al": 2.06, "Ge": -0.57, "Se": -1.49}, "mean_basin_volumes_Å3": {"Al": 7.8, "Ge": 25.9, "Se": 38.9}}, "ground_state": {"method": "r²SCAN+rVV10", "program": "our DFT code", "energy_above_hull_meV_per_atom": 12, "magnetic_order": "none"}, "notes_on_the_results": {"notes": ["The remaining notes are on the crystal's structure and ground state.", "At its size, the gap in r²SCAN+rVV10 is typically 20 to 40% too narrow, by our tests, and can be under half the real one."]}, "run_times": {"this_property": ["Our DFT code, r²SCAN+rVV10 single point with Bader charges (6 atoms, 338 k-points): 13 s on 4 vCPUs (AMD EPYC)."]}}